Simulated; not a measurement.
{"title": "The residual resistivity of Al (fcc) with I on sites of Al, 2.9 for each 100 of all its sites", "composition, at.%": {"Al": 97.1, "I": 2.9}, "the perfect crystal": "Al (fcc), Fm-3m (225)", "series": ["The residual resistivity of Al (fcc) with I on sites of Al", "The residual resistivity of Al (fcc) with defects, about 3 for each 100 of all the crystal's sites", "The residual resistivity of metals with I on sites of the host, about 3 for each 100 of all the crystal's sites"], "method": "The Kubo–Greenwood formula, summed by our own script on the levels and velocities of plane-wave PAW DFT in VASP 6.6.1, in r²SCAN, PBEsol and LDA, all on structures that PBEsol relaxed at 400 eV on 2×2×2 k-points. Each method has one self-consistent run on each cell, on 8 other inequivalent k-points, at 400 eV, with a Gaussian smearing of 0.1 eV and the PBE PAW datasets Al and I. The runs have no spin, and no moments were tried. A periodic cell conducts perfectly by itself, so each one's conductivity, as a mean over directions, was summed with an added scattering rate η of 0.1 to 0.5 eV (a Lorentzian's half width), and fitted to 1/(ρ + aη) + cη. The result is the cells' mean ρ, and the extrapolation is our own. The atoms are at rest, so it leaves out phonons, as well as grain boundaries, surfaces, spin–orbit coupling and localisation beyond the cell.", "structures found by": "Three supercells of different shapes each had 208 Al sites. In each, 6 random Al atoms were replaced by I. Each cell was shaken and relaxed on the learned potential PET-MAD, and PBEsol then relaxed its atoms and its cell. The disorder is frozen in, and wasn't annealed. We didn't calculate whether the crystal would hold so much, or would hold it in this form, so a real film may instead have other defects, clusters or a second phase.", "our tests": "We compared about 680 of our results with about 3 defects for each 100 sites, in PBEsol, with the dilute limit by another method and program, which they needn't match exactly. In hosts with ample carriers, about 530 defects with no spin gave a median of 0.99 times that limit, with four fifths between 0.78 and 1.22 times, and all between 0.3 and 2.5. Another 70 weak scatterers, whose limit is under 5 µΩ·cm, gave 0.8 to 2.3 times, and 34 that were run with spin 0.2 to 1.9. In semimetals and other hosts with few carriers, 46 gave 0.1 to 3.3 times. That leaves out the cases that we call unresolved and ten whose guests lay in another place, and no larger amount was compared. The functionals share these errors, so their spread is no bound on them.", "lab check": "This method narrowly passed its lab check on crystals. r²SCAN (or PBEsol, for three with moments) was off by a factor of 1.32 on average, where our limit for passing is 1.35, against the measured residual resistivities of 21 crystals with 2 to 26% of vacancies or solutes. It gave 0.6 to 1.3 times the measured value, but 3.5 times for one nitride whose perfect crystal is unstable. It put in the right order all ten pairs that differ only in amount, and whose measured values differ by over 20%. None had interstitials or exchanged atoms, and none was of NiAl, TiN, Ru, Mo, Rh or Ir.", "doubts": ["Some of these results are doubtful; see the notes after them."], "results": {"r²SCAN": {"the residual resistivity, in µΩ·cm": 11.3, "the same from each cell alone, µΩ·cm": [9.3, 11.8, 12.7], "the same from η of 0.2 to 0.6 eV, µΩ·cm": 11.8, "the same for the perfect crystal, which should give zero, µΩ·cm": 0.0, "states at the Fermi level, per eV and atom": 0.4, "the perfect crystal's states there": 0.41}, "PBEsol": {"the residual resistivity, in µΩ·cm": 9.8, "the same from each cell alone, µΩ·cm": [8.5, 10.1, 10.9], "the same from η of 0.2 to 0.6 eV, µΩ·cm": 10.2, "the same for the perfect crystal, which should give zero, µΩ·cm": 0.1, "states at the Fermi level, per eV and atom": 0.43, "the perfect crystal's states there": 0.43}, "LDA": {"the residual resistivity, in µΩ·cm": 9.6, "the same from each cell alone, µΩ·cm": [8.3, 9.8, 10.6], "the same from η of 0.2 to 0.6 eV, µΩ·cm": 10, "the same for the perfect crystal, which should give zero, µΩ·cm": 0.1, "states at the Fermi level, per eV and atom": 0.43, "the perfect crystal's states there": 0.42}}, "the methods' range, as % of their mean": 17, "the resistivity over the number of defects for each 100 of all the sites, µΩ·cm": {"r²SCAN": 3.9, "PBEsol": 3.4, "LDA": 3.3}, "each element's rough share of the states at the Fermi level within the atoms' spheres, in r²SCAN, %": {"Al": 94, "I": 6}, "the relaxed cells, in PBEsol": {"density, g/cm³": 2.93, "the perfect crystal's density, g/cm³": 2.76, "swelling over the perfect crystal with as many sites, % by volume (unsure by 0.5 points or more)": 4.3, "the largest principal strain of any cell against the perfect crystal, at equal volumes, % (unsure by up to 2 points)": 3.6, "rms move of the atoms from their sites, Å": 0.26, "shortest and typical distance from an atom of the first element to the nearest of the second, Å": {"I–I": [3.18, 3.78], "I–Al": [2.67, 2.8], "Al–Al": [2.59, 2.78]}}, "the first cell": {"vectors, Å": [[4.005, -10.095, 10.116], [4.121, -8.255, -12.366], [14.112, 6.072, -0.023]], "atoms, Å": [["Al", 18.29, -4.03, -10.13], ["Al", 18.3, -6.21, -8.19], ["Al", 18.22, -8.25, -6.28], ["Al", 16.23, -12.26, -4.27], ["Al", 18.22, -10.22, -4.26], ["Al", 20.21, -8.19, -4.27], ["Al", 16.21, -14.12, -2.12], ["Al", 18.24, -12.18, -2.21], ["Al", 20.21, -10.16, -2.21], ["Al", 12.29, -6.16, -10.32], ["Al", 14.17, -4.04, -10.27], ["Al", 16.23, -2.12, -10.28], ["Al", 10.18, -10.28, -8.27], ["Al", 12.2, -8.23, -8.25], ["Al", 14.15, -6.21, -8.22], ["Al", 16.17, -4.1, -8.19], ["Al", 10.17, -12.3, -6.29], ["Al", 12.16, -10.26, -6.27], ["Al", 14.19, -8.26, -6.24], ["Al", 16.21, -6.21, -6.29], ["Al", 18.23, -4.17, -6.23], ["Al", 10.22, -14.29, -4.29], ["Al", 12.16, -12.22, -4.24], ["Al", 14.2, -10.25, -4.24], ["Al", 16.2, -8.21, -4.25], ["Al", 18.19, -6.18, -4.24], ["Al", 9.83, -15.91, -2.12], ["Al", 12.14, -14.23, -2.19], ["Al", 14.16, -12.2, -2.18], ["Al", 16.19, -10.21, -2.22], ["Al", 18.19, -8.17, -2.21], ["Al", 16.19, -12.16, -0.17], ["Al", 18.2, -10.17, -0.17], ["Al", 20.17, -8.12, -0.14], ["Al", 5.97, -8.06, -10.05], ["Al", 8.22, -6.03, -10.13], ["Al", 10.2, -4.1, -10.25], ["Al", 6.12, -10.23, -8.17], ["Al", 8.15, -8.15, -8.25], ["Al", 10.24, -6.14, -8.22], ["Al", 12.18, -4.13, -8.26], ["Al", 14.16, -2.09, -8.26], ["Al", 16.16, -0.07, -8.19], ["Al", 6.13, -12.3, -6.23], ["Al", 8.15, -10.25, -6.29], ["Al", 10.17, -8.22, -6.24], ["Al", 12.18, -6.21, -6.22], ["Al", 14.15, -4.19, -6.23], ["Al", 16.14, -2.18, -6.24], ["Al", 8.15, -12.26, -4.26], ["Al", 10.14, -10.24, -4.24], ["Al", 12.17, -8.23, -4.22], ["Al", 14.18, -6.21, -4.22], ["Al", 16.16, -4.15, -4.21], ["Al", 7.96, -14.08, -2.16], ["Al", 10.13, -12.23, -2.19], ["Al", 12.15, -10.22, -2.2], ["Al", 14.17, -8.2, -2.2], ["Al", 16.17, -6.17, -2.2], ["Al", 18.19, -4.14, -2.16], ["Al", 8.04, -16.19, -0.07], ["Al", 10.13, -14.18, -0.1], ["Al", 12.15, -12.21, -0.16], ["Al", 14.15, -10.18, -0.18], ["Al", 16.16, -8.17, -0.18], ["Al", 18.16, -6.13, -0.16], ["Al", 14.17, -12.19, 1.85], ["Al", 16.15, -10.15, 1.83], ["Al", 18.15, -8.12, 1.84], ["Al", 4.04, -8.12, -8.12], ["Al", 6.1, -6.09, -8.2], ["Al", 8.16, -4.1, -8.21], ["Al", 6.13, -8.2, -6.23], ["Al", 8.15, -6.19, -6.25], ["Al", 10.16, -4.17, -6.22], ["Al", 12.14, -2.15, -6.24], ["Al", 14.06, -0.09, -6.32], ["Al", 6.13, -10.25, -4.22], ["Al", 8.12, -8.24, -4.22], ["Al", 10.13, -6.23, -4.2], ["Al", 12.12, -4.24, -4.2], ["Al", 14.04, -2.27, -4.18], ["Al", 6.05, -12.19, -2.18], ["Al", 8.12, -10.24, -2.19], ["Al", 10.15, -8.24, -2.17], ["Al", 12.14, -6.21, -2.18], ["Al", 14.12, -4.22, -2.15], ["Al", 16.15, -2.26, -2.09], ["Al", 8.1, -12.18, -0.11], ["Al", 10.13, -10.21, -0.14], ["Al", 12.15, -8.2, -0.14], ["Al", 14.13, -6.17, -0.13], ["Al", 16.14, -4.17, -0.11], ["Al", 8.11, -14.16, 1.9], ["Al", 10.12, -12.17, 1.91], ["Al", 12.14, -10.18, 1.89], ["Al", 14.13, -8.15, 1.88], ["Al", 16.12, -6.12, 1.88], ["Al", 18.16, -4.11, 1.89], ["Al", 14.19, -10.2, 3.85], ["Al", 16.14, -8.12, 3.85], ["Al", 18.11, -6.09, 3.9], ["Al", 4.15, -6.1, -6.22], ["Al", 6.17, -4.12, -6.23], ["Al", 8.16, -2.1, -6.23], ["Al", 4.15, -8.27, -4.21], ["Al", 6.11, -6.21, -4.22], ["Al", 8.15, -4.19, -4.21], ["Al", 10.16, -2.16, -4.21], ["Al", 12.17, -0.15, -4.21], ["Al", 13.92, 2.04, -4.18], ["Al", 6.13, -8.25, -2.16], ["Al", 8.15, -6.26, -2.18], ["Al", 10.1, -4.2, -2.17], ["Al", 12.07, -2.23, -2.14], ["Al", 13.96, -0.22, -2.11], ["Al", 6.09, -10.19, -0.12], ["Al", 8.13, -8.23, -0.12], ["Al", 10.15, -6.23, -0.13], ["Al", 12.08, -4.16, -0.1], ["Al", 14.09, -2.21, -0.12], ["Al", 16.11, -0.19, -0.18], ["Al", 6.07, -12.15, 1.9], ["Al", 8.09, -10.16, 1.93], ["Al", 10.13, -8.17, 1.92], ["Al", 12.11, -6.13, 1.91], ["Al", 14.09, -4.11, 1.92], ["Al", 16.15, -2.11, 1.91], ["Al", 8.09, -12.15, 3.97], ["Al", 10.11, -10.16, 3.91], ["Al", 12.15, -8.12, 3.93], ["Al", 14.1, -6.09, 3.94], ["Al", 16.09, -4.07, 3.92], ["Al", 14.24, -8.22, 5.83], ["Al", 16.02, -6.06, 5.95], ["Al", 18.04, -4.06, 5.89], ["Al", 6.07, -14.13, 3.81], ["Al", 4.19, -4.08, -4.2], ["Al", 6.19, -2.12, -4.27], ["Al", 8.17, -0.13, -4.28], ["Al", 4.2, -6.22, -2.12], ["Al", 6.25, -4.28, -2.16], ["Al", 8.09, -2.12, -2.19], ["Al", 10.13, -0.21, -2.19], ["Al", 11.97, 1.95, -2.08], ["Al", 13.99, 3.96, -2.22], ["Al", 4.07, -8.19, -0.09], ["Al", 6.15, -6.27, -0.1], ["Al", 8.19, -4.31, -0.11], ["Al", 9.98, -2.15, -0.09], ["Al", 12.0, -0.24, -0.17], ["Al", 14.08, 1.75, -0.29], ["Al", 6.05, -8.16, 1.95], ["Al", 8.12, -6.19, 1.94], ["Al", 10.07, -4.09, 1.95], ["Al", 12.05, -2.06, 1.94], ["Al", 14.15, -0.25, 1.91], ["Al", 6.02, -10.15, 3.97], ["Al", 8.05, -8.13, 3.95], ["Al", 10.08, -6.06, 3.91], ["Al", 12.09, -4.01, 3.94], ["Al", 14.12, -2.05, 4.01], ["Al", 16.1, -0.02, 4.01], ["Al", 5.98, -12.28, 5.92], ["Al", 8.02, -10.09, 5.93], ["Al", 10.08, -8.08, 5.78], ["Al", 12.06, -5.91, 5.87], ["Al", 14.11, -4.01, 6.03], ["Al", 16.12, -1.99, 6.03], ["Al", 14.28, -5.86, 8.14], ["Al", 16.19, -3.91, 8.06], ["Al", 2.04, -4.03, -2.0], ["Al", 6.23, 0.08, -2.26], ["Al", 4.09, -4.43, -0.09], ["Al", 6.37, -2.36, -0.04], ["Al", 7.92, -0.13, 0.0], ["Al", 10.06, 1.97, -0.01], ["Al", 12.26, 4.24, -0.07], ["Al", 3.99, -6.12, 2.01], ["Al", 6.15, -4.26, 1.99], ["Al", 8.03, -2.09, 2.06], ["Al", 9.96, -0.13, 1.99], ["Al", 4.01, -8.1, 3.99], ["Al", 6.06, -6.14, 4.03], ["Al", 8.06, -4.07, 4.02], ["Al", 10.05, -2.04, 4.05], ["Al", 12.08, -0.07, 4.1], ["Al", 6.04, -8.1, 6.06], ["Al", 8.1, -6.01, 5.98], ["Al", 10.06, -3.99, 6.04], ["Al", 12.09, -2.02, 6.08], ["Al", 5.75, -10.2, 7.87], ["Al", 8.28, -7.94, 7.84], ["Al", 10.02, -5.86, 8.13], ["Al", 1.48, -2.12, -0.01], ["Al", 6.12, 2.16, 0.11], ["Al", 1.79, -4.23, 1.95], ["Al", 10.28, -8.13, -10.2], ["Al", 4.01, -4.12, 4.1], ["Al", 4.03, -6.06, 6.08], ["Al", 4.03, -8.01, 8.09], ["Al", 8.15, -18.15, -2.17], ["I", 16.05, -0.01, -4.1], ["I", 12.23, -7.89, 7.96], ["I", 4.24, -1.99, -1.87], ["I", 12.17, 2.04, 1.89], ["I", 3.6, 0.57, -0.09], ["I", 3.94, -2.11, 1.72]]}, "notes_on_the_results": {"doubts": ["In the relaxation up to 16 of a cell's atoms on sites moved by over 0.6 Å, so many of its defects may have changed their form, and the name says only how they began.", "A cell changed its shape by 4%, which a film's surroundings might not allow."]}, "run_times": ["relaxations with the learned potential PET-MAD, and not DFT, 4 runs (208 atoms): 49 to 99 s each on 4 vCPUs (AMD EPYC, Intel Xeon).", "PBEsol relaxation, in VASP, 4 runs (208 atoms): 243 to 1,377 s each on 32 vCPUs (AMD EPYC, Intel Xeon).", "r²SCAN single point with optical matrix elements, in VASP, 6 runs (208 atoms): 614 to 1,961 s each on 32 vCPUs (AMD EPYC).", "PBEsol single point with optical matrix elements, in VASP, 6 runs (208 atoms): 307 to 759 s each on 32 vCPUs (AMD EPYC, Intel Xeon).", "LDA single point with optical matrix elements, in VASP, 6 runs (208 atoms): 200 to 1,117 s each on 32 vCPUs (AMD EPYC)."]}